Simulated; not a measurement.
{"formula": "YTaO4", "space_group": "P2/c", "property": "point defect", "of": {"defect": "interstitial H"}, "method": {"name": "r²SCAN supercell at one k-point, searched from several starting structures in PBEsol, corrected for its size, and set against HSE06's band edges", "program": "VASP 6.6.1, with our DFT code for the band edges and the permittivity, and pydefect 0.10.1 for the correction", "known_error": "Hydrogen's levels were 0.07 eV from measured ones on average in eight semiconductors, though in wide gaps it came out deep where a shallow state is also seen; formation energies were 0.5 eV off for Schottky and Frenkel pairs, nearly all in halides, and a like calculation of neutral oxygen vacancies was 0.8 eV off."}, "notes": ["Charges from +1 to −1 were calculated, in a supercell of 72 atoms whose images lie 9.5 Å apart. There, at one mean-value k-point, away from Γ, VASP relaxed twelve defect structures with PBEsol, and then, with r²SCAN, the best at each charge that the defect held. A relaxation stops, often at its first step in the second functional, once it is predicted to gain under 4 meV more in the first or 8 meV in the second, and that gain is counted. One that runs out of steps may have up to 50 meV left. The size correction (after Kumagai and Oba) uses a static permittivity of 13 to 21 by axis.", "Only its likeliest places were calculated, so a lower one may have been missed. Only the nearest neighbours are listed, so longer bonds may be left out. In such a compound of Ta, HSE06's gap may be too wide as well as too narrow, and the levels' depths err with it. The edges' error also passes into the formation energies of charged states, and of those with a shallow or localised carrier.", "The remaining notes are on the crystal's structure and ground state.", "In a wide-gap oxide of Ti, V, Nb, Ta, Mo or W, the gap in r²SCAN is typically 0 to 15% below the measured edge of absorption, by our tests."], "caution": "Some of these results are doubtful; see the notes after them.", "values": {"host_band_gap_eV": 5.67, "stable_charges": [1, -1], "transition_levels": [{"charges": "+1/-1", "above_valence_band_eV": 4.07, "below_conduction_band_eV": 1.6}], "formation_energy_with_fermi_level_at_valence_band_top_eV": {"+1": -2.0, "-1": 6.15}, "formation_energy_with_fermi_level_in_mid_gap_eV": 0.84, "growth_for_these_energies": {"favours_the_defect": "most", "chemical_potentials_from_elements_at_0_K_eV": {"H": -0.71}, "in_equilibrium_with": ["H₂ gas at 1000 K and 1 bar"]}}, "structure": {"cell": {"a": 5.115, "b": 5.459, "c": 5.305, "beta": 96.46}, "sites": [["Y", "2e", 0, 0.234, 0.25], ["Ta", "2f", 0.5, 0.6947, 0.25], ["O", "4g", 0.2512, 0.0841, 0.5994], ["O", "4g", 0.2683, 0.4367, 0.9925]], "relaxed_in": "r²SCAN", "starting_structure": "a measured one from the Crystallography Open Database"}, "ground_state": {"method": "r²SCAN", "program": "our DFT code", "energy_above_hull_meV_per_atom": 0, "magnetic_order": "none"}, "notes_on_the_results": {"notes": ["Aligned by the mean electrostatic potential, HSE06's valence-band top lies 0.73 eV below r²SCAN's, and its conduction-band bottom 0.38 eV above r²SCAN's, whose gap is 4.56 eV with the supercell's settings. These values leave out spin–orbit coupling, which narrows the ground state's gap by 0.03 eV. Unless it is said below, a deep level stays put while those edges move, so its depth changes by that edge's shift.", "The level (+1/−1) takes more than one electron at once (negative U), and there the charge 0 lies 0.54 eV higher with its electron self-trapped (and its self-interaction taken out).", "At a charge of +1, it has 1 O at 0.99 Å. At a charge of −1, it has 1 Ta at 1.95 Å, 4 O at 2.14 to 2.37 Å and 2 Y at 2.46 Å.", "These further numbers aren't settled. The distortion that traps the electron costs 0.90 eV, so that its light would peak at 3.72 eV.", "With the Fermi level at the valence-band top, the formation energy is 2.62 eV at a charge of 0. By these runs that charge is never stable.", "H₂ is taken as no richer than at 1000 K and 1 bar, and all else is at 0 K. Steam and hydrogen's other gaseous compounds are counted only as solids at 0 K, so in a crystal that hydrogen reduces easily the true formation energy is higher. With the Fermi level less than 2.00 eV above the valence-band top its energy is below zero, so it would form until it had pushed the Fermi level back."]}, "run_times": {"this_property": ["Our DFT code, r²SCAN single point (12 atoms, 72 k-points): 7 s on 4 vCPUs (AMD EPYC).", "Our DFT code, HSE06 single point with band energies (12 atoms, 40 k-points, bands at 4 k-points): 84 s on 16 vCPUs (Intel Xeon).", "Our DFT code, r²SCAN single point with band energies (12 atoms, 126 k-points, bands at 4 k-points): 8 s on 4 vCPUs (AMD EPYC).", "Our DFT code, r²SCAN DFPT Γ-point phonons, permittivity and Born charges with their ground state (12 atoms, 72 k-points, further k-points of its own for the field's response): 16 s on 16 vCPUs (AMD EPYC).", "pydefect, finite-size charge corrections, 18 runs: 2 to 4 s each on 4 vCPUs, summing to 44 s.", "Its runs, timed or not, include those on the perfect crystal, and any on an element, but not those behind its hull of competing phases."]}}